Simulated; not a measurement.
{"material": "amorphous SiO₂/largely crystalline HfO₂ with an oxide layer of Ti, at 10.9×10¹⁴ cations/cm²", "family": "thinner and thicker dipole layers between amorphous silica and largely crystalline hafnia", "design": {"dopant": "Ti", "codopant": null, "share": 50, "cations": 12}, "added_cations_1e14_per_cm2": {"Ti": 10.88}, "method": "Learned potentials made this structure. NEP89 quenched the two films, and PET-MAD relaxed them, and then, with every mass set to 25 u, melted the middle of the stack at 5000 K, held it at 3200 K for 4.5 ps, cooled it to 1400 K in 9 ps and then to 100 K, and relaxed it. r²SCAN at 500 eV (PAW, Γ point, dipole correction) then relaxed it for up to 12 steps, towards 0.12 eV/Å. Atoms tagged 0 stayed where the potentials put them, and those tagged 2 moved as one body. The undoped stacks' and crystalline oxides' values were calculated beforehand in the DFT code, with the same PAW files. A threshold shift is the vacuum step of a blank, which is the same stack with a layer of HfO₂, less this stack's. The blank's layer has as many cations as this one. What HSE06 adds to the blank is taken from a blank with eight. No cell was tested for whether bonds still join the silica to the hafnia.", "check_against_measurements": "At this dose the method failed its check. With La, Al and Y, mean shifts from the blank were 0.37 V off, where predicting no shift gives 0.29, though the three came out in the measured order. From the stack with no layer, which wasn't the check's zero, they were 0.20 V off. The measured values were interpolated or scaled from other doses, and the other elements and quantities are unchecked at this one. Measured with Ti alone, in other stacks: about +0.25 V for 1 nm of its oxide (Maeng et al., Applied Physics Letters 96, 082905, 2010).", "limits": "There is no silicon channel, gate metal or fixed charge, and the layer was put at the interface by hand. The potentials have no explicit long-range electrostatics. PET-MAD's energies favour large dipoles more than r²SCAN's do, so it probably exaggerates differences between layers. The slab's free faces can set its gap. The melt's height is fixed by an assumed volume for each oxide, which the added thickness mostly repeats.", "note": "This is one small glass. Its step scatters from glass to glass by 0.6 to 1.2 V, depending on the layer, so only the mean of many is a prediction. A state's shares are as the DFT code divides it among the atoms, and another division would give other shares.", "zero_of_the_shifts": "The blank only adds HfO₂ to HfO₂, which should shift nothing, yet its vacuum step lies 0.41 ± 0.05 V from that of the stack with no layer, for an unknown cause. So the zero of these shifts is unsure by about that much, and those from the blank were mostly more negative than the measured ones. This layer's mean shift is negative from the blank and positive from the stack with no layer, so the calculation doesn't show which way it moves a threshold.", "threshold_shift_of_all_cells_V": {"mean": -0.198, "standard_error": 0.073, "cells": 126, "mean_from_the_stack_with_no_layer": 0.211}, "r2SCAN": {"vacuum_step_hafnia_less_silica_eV": -1.689, "slab_gap_eV": 3.044, "highest_filled_state_shares": {"Si": 0.0, "O": 0.96, "Hf": 0.04, "Ti": 0.0}, "lowest_empty_state_shares": {"Si": 0.0, "O": 0.19, "Hf": 0.02, "Ti": 0.79}, "threshold_shift_V": 0.184, "largest_force_left_eV_per_angstrom": 0.087, "dopants": {"Ti": {"effective_coordination_number": 4.72, "oxygen_bond_angstrom": 1.892, "share_of_its_oxygens_on_Si": 0.22, "share_of_its_oxygens_on_Hf": 0.71}}, "Si_O_Si_bridges": 42, "oxygens_on_one_Si": 12, "O_O_bonds": 0}, "structure_from_the_learned_potentials": {"cell_angstrom": [10.5, 10.5, 30.0], "elements": "Si O Si O O O O O O Si O O Si O O O Si O O O Si O O O Si O O O O O Si O Si Si Si Si Si Si O O O O O Si Si O O O Si O O Si O Si Si O O Si O Si O O O O Si O O O O O Si O O Hf O O O O O O O O Hf Hf O Hf O O Hf O O O O O O O O O Hf Hf Hf Hf Hf Hf Hf O Hf O O O O O Hf Hf Hf Hf O O O Hf O O O Hf O O O Hf O O O O O Hf Hf O O O O Hf O Hf O O O O Ti O Ti O Ti Ti O O O O O Ti Ti Ti O O Ti O O O Ti O O O O Ti O Ti O O O O Ti O", "tags": "001010011000010001111111000001010000111000110110110101100110010001101110211221221112112121212112221212111221111211212211222211222212122112121221111111111111111111111111111111111111", "positions_angstrom": [[4.132, 8.754, 5.824], [2.688, 8.373, 5.122], [9.157, 9.825, 11.96], [7.721, 10.191, 6.185], [9.342, 10.214, 13.527], [3.812, 10.216, 6.431], [1.936, 1.716, 5.942], [7.861, 10.46, 11.292], [5.7, 9.608, 9.991], [5.612, 3.394, 6.536], [0.353, 2.418, 8.032], [10.269, 0.332, 6.538], [8.254, 7.881, 8.359], [9.535, 2.573, 10.222], [8.756, 3.938, 7.794], [3.432, 5.638, 8.242], [9.342, 2.672, 8.625], [6.221, 4.217, 10.568], [3.329, 10.488, 10.416], [6.308, 1.653, 10.19], [4.195, 9.098, 10.388], [5.466, 4.343, 13.088], [0.103, 2.186, 12.59], [1.477, 6.488, 9.972], [0.407, 1.832, 6.494], [3.043, 1.366, 8.211], [9.001, 9.326, 8.342], [4.945, 4.82, 6.112], [0.233, 7.231, 5.443], [0.992, 7.026, 12.61], [9.237, 6.753, 5.882], [3.569, 7.984, 9.447], [8.638, 3.799, 6.167], [2.546, 6.866, 8.867], [3.883, 5.871, 6.687], [1.753, 7.31, 5.969], [0.818, 6.013, 11.357], [8.091, 0.013, 17.405], [4.012, 2.696, 10.154], [9.83, 2.774, 5.666], [2.514, 5.866, 5.792], [5.71, 3.415, 8.14], [1.584, 1.885, 10.436], [2.999, 1.464, 9.815], [7.04, 8.724, 5.966], [9.006, 7.218, 14.459], [3.924, 9.32, 14.203], [8.46, 1.379, 8.147], [6.763, 4.486, 12.074], [10.349, 0.051, 11.116], [4.424, 7.41, 6.712], [8.482, 6.844, 11.214], [5.634, 8.903, 5.161], [5.065, 9.156, 13.09], [0.122, 1.656, 11.054], [9.16, 6.843, 7.505], [8.917, 5.226, 5.454], [5.548, 3.009, 9.721], [7.881, 7.256, 9.778], [3.354, 1.25, 6.643], [6.888, 8.104, 7.487], [9.729, 5.832, 11.055], [7.098, 3.296, 5.87], [4.581, 2.198, 6.131], [8.854, 0.055, 7.297], [7.89, 3.483, 12.619], [5.56, 0.103, 12.43], [1.863, 7.658, 7.589], [7.331, 6.07, 12.098], [4.335, 8.401, 11.846], [6.334, 0.249, 10.98], [8.114, 7.74, 5.219], [9.133, 1.565, 24.824], [6.942, 2.506, 19.475], [7.937, 6.632, 19.195], [6.324, 1.562, 24.874], [9.134, 5.067, 24.822], [7.71, 8.179, 21.14], [1.394, 3.314, 23.062], [3.89, 8.563, 24.825], [5.313, 7.208, 18.746], [10.3, 4.49, 14.023], [8.259, 5.63, 17.446], [10.428, 10.312, 24.451], [9.47, 9.923, 16.673], [3.839, 3.373, 20.7], [3.884, 1.57, 24.82], [5.467, 4.049, 19.642], [7.762, 1.564, 23.351], [3.151, 10.417, 19.183], [3.925, 6.813, 22.865], [1.742, 8.879, 17.508], [9.14, 8.565, 24.825], [4.101, 8.309, 16.83], [2.672, 8.355, 20.997], [3.881, 5.067, 24.826], [6.323, 5.063, 24.875], [3.919, 3.32, 22.865], [8.636, 3.4, 14.496], [5.178, 6.814, 24.451], [10.387, 8.644, 18.198], [2.513, 5.065, 23.349], [9.482, 3.588, 20.812], [1.55, 6.65, 20.726], [4.232, 0.147, 20.864], [6.644, 3.314, 23.061], [10.431, 6.814, 24.446], [8.376, 1.44, 18.128], [5.338, 9.27, 19.981], [8.027, 2.053, 21.061], [0.217, 2.391, 19.782], [9.17, 3.313, 22.867], [1.495, 5.589, 17.242], [10.199, 2.882, 17.696], [7.761, 5.064, 23.35], [2.73, 9.55, 15.712], [9.173, 10.312, 22.867], [1.075, 5.064, 24.872], [7.975, 5.068, 21.287], [3.509, 8.401, 18.834], [1.074, 1.563, 24.878], [6.33, 8.565, 24.876], [6.648, 10.313, 23.059], [5.174, 3.314, 24.449], [10.462, 5.368, 21.131], [5.188, 6.221, 15.036], [6.649, 6.815, 23.064], [5.181, 10.312, 24.449], [1.398, 10.314, 23.062], [3.924, 10.311, 22.868], [6.193, 4.94, 17.187], [9.174, 6.815, 22.864], [0.347, 10.168, 19.487], [2.517, 8.565, 23.351], [2.51, 1.564, 23.352], [6.796, 0.117, 16.441], [2.704, 5.003, 21.198], [1.4, 6.816, 23.057], [3.185, 3.226, 18.808], [10.424, 3.313, 24.451], [1.486, 6.304, 15.388], [7.766, 8.564, 23.352], [1.081, 8.562, 24.874], [4.332, 3.265, 15.995], [2.236, 6.753, 18.872], [1.52, 4.608, 11.736], [5.164, 6.693, 16.848], [9.051, 8.219, 11.854], [10.269, 0.158, 15.01], [10.339, 7.615, 20.015], [1.085, 3.617, 13.166], [0.376, 7.199, 14.326], [6.366, 8.374, 13.69], [7.117, 7.192, 16.484], [1.559, 0.725, 15.117], [5.684, 2.153, 17.865], [5.314, 1.742, 20.683], [6.829, 8.188, 19.527], [1.458, 0.994, 19.345], [4.61, 3.947, 17.875], [10.019, 6.844, 17.269], [9.611, 1.804, 15.422], [5.596, 1.517, 16.188], [0.247, 4.652, 18.464], [7.411, 5.095, 14.748], [7.972, 9.302, 18.522], [8.914, 6.619, 20.878], [1.412, 3.649, 16.476], [6.649, 2.651, 15.116], [2.502, 2.969, 14.13], [8.392, 3.857, 19.013], [2.494, 2.312, 15.789], [3.677, 5.484, 17.261], [7.227, 7.017, 14.6], [1.213, 1.438, 17.599], [3.842, 0.792, 16.137], [9.016, 4.063, 16.468], [2.677, 1.604, 21.126], [5.622, 4.382, 14.879], [0.89, 8.888, 14.87]]}, "structure_after_r2SCAN": {"cell_angstrom": [10.5, 10.5, 30.0], "elements": "Si O Si O O O O O O Si O O Si O O O Si O O O Si O O O Si O O O O O Si O Si Si Si Si Si Si O O O O O Si Si O O O Si O O Si O Si Si O O Si O Si O O O O Si O O O O O Si O O Hf O O O O O O O O Hf Hf O Hf O O Hf O O O O O O O O O Hf Hf Hf Hf Hf Hf Hf O Hf O O O O O Hf Hf Hf Hf O O O Hf O O O Hf O O O Hf O O O O O Hf Hf O O O O Hf O Hf O O O O Ti O Ti O Ti Ti O O O O O Ti Ti Ti O O Ti O O O Ti O O O O Ti O Ti O O O O Ti O", "tags": "001010011000010001111111000001010000111000110110110101100110010001101110211221221112112121212112221212111221111211212211222211222212122112121221111111111111111111111111111111111111", "positions_angstrom": [[4.132, 8.754, 5.824], [2.688, 8.373, 5.122], [9.1, 9.954, 11.988], [7.721, 10.191, 6.185], [9.23, 10.41, 13.545], [3.812, 10.216, 6.431], [1.936, 1.716, 5.942], [7.814, 10.504, 11.246], [5.623, 9.709, 9.988], [5.612, 3.394, 6.536], [0.353, 2.418, 8.032], [10.269, 0.332, 6.538], [8.254, 7.881, 8.359], [9.528, 2.626, 10.229], [8.756, 3.938, 7.794], [3.432, 5.638, 8.242], [9.342, 2.672, 8.625], [6.084, 4.328, 10.582], [3.226, 10.501, 10.416], [6.356, 1.762, 10.16], [4.142, 9.148, 10.42], [5.283, 4.721, 13.078], [0.151, 2.277, 12.605], [1.448, 6.53, 9.967], [0.407, 1.832, 6.494], [3.043, 1.366, 8.211], [9.001, 9.326, 8.342], [4.945, 4.82, 6.112], [0.233, 7.231, 5.443], [1.01, 7.254, 12.609], [9.237, 6.753, 5.882], [3.567, 7.967, 9.512], [8.638, 3.799, 6.167], [2.546, 6.866, 8.867], [3.883, 5.871, 6.687], [1.753, 7.31, 5.969], [0.821, 6.176, 11.407], [8.045, 0.554, 17.463], [4.006, 2.688, 10.163], [9.83, 2.774, 5.666], [2.514, 5.866, 5.792], [5.71, 3.415, 8.14], [1.57, 1.959, 10.418], [2.97, 1.485, 9.807], [7.04, 8.724, 5.966], [9.023, 7.49, 14.539], [3.89, 9.751, 14.227], [8.46, 1.379, 8.147], [6.603, 4.709, 12.07], [10.324, 0.139, 11.161], [4.424, 7.41, 6.712], [8.468, 6.967, 11.254], [5.634, 8.903, 5.161], [5.012, 9.434, 13.122], [0.128, 1.736, 11.072], [9.16, 6.843, 7.505], [8.917, 5.226, 5.454], [5.52, 3.074, 9.722], [7.905, 7.32, 9.796], [3.354, 1.25, 6.643], [6.888, 8.104, 7.487], [9.726, 5.965, 11.163], [7.098, 3.296, 5.87], [4.581, 2.198, 6.131], [8.854, 0.055, 7.297], [7.691, 3.708, 12.699], [5.514, 0.324, 12.379], [1.863, 7.658, 7.589], [7.246, 6.243, 12.048], [4.307, 8.567, 11.933], [6.3, 0.358, 10.938], [8.114, 7.74, 5.219], [9.078, 2.181, 24.943], [6.831, 3.018, 19.614], [7.907, 7.236, 19.318], [6.269, 2.178, 24.993], [9.079, 5.683, 24.941], [7.641, 8.793, 21.251], [1.339, 3.929, 23.182], [3.834, 9.179, 24.944], [5.269, 7.814, 18.832], [10.16, 4.68, 14.017], [8.365, 6.111, 17.67], [10.373, 10.928, 24.57], [9.409, 10.435, 16.726], [3.773, 3.948, 20.821], [3.829, 2.186, 24.939], [5.409, 4.565, 19.792], [7.706, 2.18, 23.47], [3.058, 10.998, 19.25], [3.87, 7.428, 22.984], [1.677, 9.453, 17.559], [9.085, 9.181, 24.944], [4.018, 8.785, 16.883], [2.639, 8.994, 21.114], [3.826, 5.683, 24.945], [6.268, 5.679, 24.994], [3.864, 3.936, 22.984], [8.435, 3.782, 14.568], [5.123, 7.43, 24.57], [10.337, 9.239, 18.299], [2.458, 5.681, 23.468], [9.388, 4.193, 20.932], [1.527, 7.276, 20.847], [4.104, 0.677, 20.962], [6.589, 3.93, 23.18], [10.376, 7.43, 24.566], [8.348, 1.98, 18.188], [5.291, 9.906, 20.016], [7.967, 2.64, 21.192], [0.168, 3.068, 19.83], [9.115, 3.928, 22.986], [1.386, 6.164, 17.319], [10.062, 3.423, 17.795], [7.706, 5.68, 23.47], [2.666, 9.996, 15.719], [9.118, 10.928, 22.986], [1.02, 5.68, 24.991], [7.937, 5.687, 21.404], [3.453, 8.984, 18.851], [1.019, 2.179, 24.997], [6.275, 9.181, 24.996], [6.592, 10.929, 23.178], [5.118, 3.93, 24.568], [10.416, 5.971, 21.182], [5.062, 6.635, 15.166], [6.594, 7.431, 23.183], [5.126, 10.928, 24.568], [1.342, 10.93, 23.182], [3.869, 10.926, 22.987], [6.119, 5.478, 17.419], [9.119, 7.431, 22.984], [0.278, 10.807, 19.577], [2.461, 9.181, 23.47], [2.455, 2.18, 23.471], [6.72, 0.646, 16.546], [2.651, 5.61, 21.311], [1.345, 7.432, 23.176], [3.103, 3.78, 18.953], [10.369, 3.928, 24.57], [1.395, 6.757, 15.449], [7.711, 9.18, 23.471], [1.026, 9.178, 24.993], [4.189, 3.754, 16.151], [2.161, 7.339, 18.973], [1.514, 4.781, 11.844], [5.143, 7.141, 16.973], [9.018, 8.339, 11.925], [10.16, 0.552, 14.984], [10.306, 8.24, 20.138], [0.97, 3.791, 13.23], [0.357, 7.629, 14.291], [6.314, 8.685, 13.765], [7.123, 7.587, 16.551], [1.415, 1.161, 15.275], [5.605, 2.67, 17.98], [5.22, 2.262, 20.812], [6.764, 8.787, 19.629], [1.404, 1.61, 19.441], [4.545, 4.472, 17.977], [10.005, 7.479, 17.346], [9.402, 2.15, 15.332], [5.46, 2.002, 16.31], [-0.128, 5.345, 18.417], [7.212, 5.49, 14.717], [7.932, 9.874, 18.613], [8.873, 7.249, 20.991], [1.289, 4.213, 16.671], [6.434, 3.105, 15.18], [2.353, 3.368, 14.35], [8.268, 4.386, 19.149], [2.341, 2.756, 16.019], [3.608, 6.01, 17.402], [7.22, 7.386, 14.712], [1.127, 2.009, 17.675], [3.717, 1.256, 16.246], [8.812, 4.49, 16.523], [2.593, 2.181, 21.239], [5.42, 4.828, 14.858], [0.878, 9.319, 14.817]]}, "run_times": ["melt and quench of 2 cells with the learned potential PET-MAD, 64 runs (180 atoms): 2,387 to 5,662 s each on 4 vCPUs (AMD EPYC, Intel Xeon).", "r²SCAN relaxation, 128 runs (180 atoms): 97 to 650 s each on 16 vCPUs (AMD EPYC, Intel Xeon).", "HSE06 single point, 4 runs (180 atoms): 464 to 600 s each on 16 vCPUs (AMD EPYC)."]}